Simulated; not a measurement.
{"material": "ZrAg on GaN(0001)", "family": "contacts to nitride semiconductors", "design": {"semiconductor": "GaN", "face": "(0001)", "contact": "ZrAg"}, "name": "ZrAg on GaN(0001)", "semiconductor": "GaN", "semiconductor_face": "(0001)", "contact": "ZrAg", "contact_structure": "relaxed from COD 1509569", "contact_space_group": "P4/nmm", "spin": "none, so any magnetic order is left out", "terminating_element": null, "segregated_element": null, "method": "Periodic cells of alternating semiconductor and contact, each with two interfaces and its own orientation of the contact, which takes the strain. The learned potential PET-MAD chose each cell's endings and arrangement. Our DFT code then relaxed all but the semiconductor's middle in r²SCAN (PAW, 480 eV). A barrier joins r²SCAN's Fermi level to the bulk's HSE06 band edges through the electrostatic potential in that middle, with spin–orbit coupling in the valence edge. It is the named face's, and the interface energy is the mean of that face's and the opposite one's. The interface energy is against the bulk semiconductor and the strained contact, whose strain energy is the learned potential's, at the chemical potentials given, which are in the middle of any range that is left free, and against the pure element for any added atoms. That with no reservoir has each cell at the potentials that favour it least, of those that the two crystals allow. A relaxation has settled once its forces are under 0.12 eV/Å and the next step promises under 0.03 eV, or once they are under 0.35 eV/Å and two steps have gained under 0.03 eV.", "check_against_measurements": {"summary": "This method failed its comparison with measurements on such contacts. Against published electron barriers of 13 contacts on GaN and AlN, it was 1.16 eV off (root mean square), though studies of n-type and p-type layers differ by more than that among themselves. Within one study, the difference between two contacts was 1.00 eV off, which is worse than the 0.42 eV of predicting none. AlGaN₂, BN, most compounds and interface energies are unchecked. That comparison came before the search was made to favour stoichiometric faces, and a rerun of most of its cases was still worse than predicting none. The calculated gaps of GaN and AlN are 3.15 and 5.61 eV, against a measured 3.43 (Liu et al., MRS Proceedings) and 6.02 (Physical Review B 82, 075208, 2010). So these values are this method's, and aren't known to be a real contact's.", "properties": {}}, "notes": ["on this polar face the barrier is rough, as the potential's slope in the semiconductor's middle is followed in a straight line to the face", "every interface is clean and at 0 K; the search lets the outer 3 to 4 Å of each crystal mix, which for a reactive metal can take up most or all of the contact, as that may be only 11 Å thick", "the search is short and can miss the lowest arrangement, and the barriers have no image lowering or band bending", "the k-mesh is shifted to leave out the zone's centre, so states at a band's very edge aren't sampled; a negative barrier means that the Fermi level lies in the band, and its size is rough", "VASP supplied the band edges' small steps from the k-mesh to the true extrema, and the spin–orbit shift", "in choosing the cells, any more or less N than a stoichiometric face has was priced at whichever end of the semiconductor's range of chemical potentials favours it least", "the search could add or remove outer atoms, so the element that meets the contact needn't be the one that usually ends this face"], "caution": "Some of these results are doubtful; see the notes after them.", "electron_barrier_eV": 1.5, "hole_barrier_eV": 1.65, "hse06_band_gap_eV": 3.15, "interface_energy_J_per_m2": 0.28, "interface_energy_with_no_reservoir_J_per_m2": 0.77, "values_are": "means over the cells", "cells_without_a_result": 0, "barrier_standard_error_eV": 0.27, "barrier_standard_error_is": "from the 0.27 eV by which such a contact's cells usually scatter", "chemical_potentials_against_the_elements_eV": {"Ga": -0.65, "N": -0.65, "Zr": -0.13, "Ag": -0.13}, "cells": [{"contact_face": "(100)", "contact_strains_percent": [5.9, -3.6], "area_angstrom2": 70.4, "formula": "Ag26Ga64N70Zr29", "electron_barrier_eV": 1.5, "hole_barrier_eV": 1.65, "interface_energy_J_per_m2": 0.28, "rough_electron_barrier_at_the_opposite_face_eV": 0.72, "depth_of_the_deepest_atom_whose_bonding_differs_from_the_bulks_angstrom": 5.2, "k_mesh": [4, 2, 1], "largest_force_eV_per_angstrom": 0.093, "relaxation_settled": true, "thickest_mixed_layer_angstrom": 3.1, "contact_atoms": 55, "contact_atoms_over_3.6_angstrom_from_the_semiconductors": 28, "structure_from_the_learned_potential": {"lattice_angstrom": [[6.377, 0.0, 0.0], [0.0, 11.045, 0.0], [-1.613, 5.181, 37.897]], "species": ["Zr", "Zr", "Zr", "Ag", "Ag", "Ag", "N", "Ag", "Ag", "Zr", "Zr", "Zr", "Zr", "N", "N", "N", "N", "N", "N", "N", "N", "Ga", "Ga", "Ga", "Ga", "Ga", "Ga", "Ga", "Ga", "N", "N", "N", "N", "N", "N", "N", "N", "Ga", "Ga", "Ga", "Ga", "Ga", "Ga", "Ga", "Ga", "N", "N", "N", "N", "N", "N", "N", "N", "Ga", "Ga", "Ga", "Ga", "Ga", "Ga", "Ga", "Ga", "N", "N", "N", "N", "N", "N", "N", "N", "Ga", "Ga", "Ga", "Ga", "Ga", "Ga", "Ga", "Ga", "N", "N", "N", "N", "N", "N", "N", "N", "Ga", "Ga", "Ga", "Ga", "Ga", "Ga", "Ga", "Ga", "N", "N", "N", "N", "N", "N", "N", "N", "Ga", "Ga", "Ga", "Ga", "Ga", "Ga", "Ga", "Ga", "N", "N", "N", "N", "N", "N", "N", "N", "Ga", "Ga", "Ga", "Ga", "Ga", "Ga", "Ga", "Ga", "Ga", "N", "Ga", "N", "Ga", "N", "Ga", "Ga", "N", "N", "N", "Ga", "N", "N", "Ga", "Ga", "Zr", "Ag", "N", "Zr", "Zr", "N", "N", "Zr", "N", "Ag", "Ag", "Zr", "N", "Zr", "Ag", "Zr", "Ag", "Ag", "Zr", "Zr", "Zr", "Ag", "Ag", "Ag", "Zr", "Zr", "Zr", "Ag", "Ag", "Ag", "Zr", "Zr", "Zr", "Ag", "Ag", "Ag", "Zr", "Zr", "Zr", "Ag", "Ag", "Ag", "Zr", "Zr", "Zr", "Ag", "Ag", "Ag"], "cartesian_positions_angstrom": [[4.447, 7.586, -14.599], [4.553, 4.052, -14.649], [4.439, 0.51, -14.494], [1.534, 4.028, -14.58], [1.523, 7.771, -14.362], [1.467, 0.354, -14.18], [4.887, 9.546, -13.867], [2.963, 2.396, -12.89], [3.108, 5.772, -12.887], [0.07, 5.75, -12.868], [6.238, 2.435, -12.523], [6.369, 9.566, -12.345], [3.231, 9.504, -12.273], [4.787, 8.426, -10.824], [1.6, 8.425, -10.816], [1.512, 2.686, -10.801], [6.365, 5.552, -10.773], [4.894, 2.681, -10.757], [6.381, 11.001, -10.667], [3.203, 10.956, -10.672], [3.167, 5.506, -10.653], [3.202, 1.812, -10.166], [4.766, 4.564, -10.147], [1.591, 4.55, -10.132], [3.178, 7.337, -10.122], [0.005, 7.4, -10.109], [1.601, 10.167, -9.894], [4.795, 10.176, -9.88], [0.034, 1.758, -9.878], [3.194, 1.843, -8.172], [4.789, 4.591, -8.172], [6.379, 7.378, -8.171], [3.192, 7.385, -8.165], [1.582, 4.587, -8.163], [1.597, 10.136, -8.011], [4.79, 10.133, -8.003], [0.01, 1.821, -8.006], [3.187, 5.516, -7.526], [6.374, 5.511, -7.508], [4.766, 2.779, -7.465], [1.624, 2.778, -7.455], [1.602, 8.264, -7.452], [4.78, 8.261, -7.449], [3.192, 0.041, -7.41], [0.006, 11.04, -7.353], [0.002, -0.001, -5.451], [3.19, 11.056, -5.488], [1.604, 2.767, -5.516], [6.377, 5.524, -5.55], [4.779, 2.767, -5.521], [3.189, 5.523, -5.56], [1.595, 8.274, -5.517], [4.783, 8.273, -5.515], [4.778, 10.116, -4.85], [1.603, 10.116, -4.85], [6.379, 1.857, -4.858], [4.781, 4.611, -4.877], [3.192, 1.854, -4.85], [1.597, 4.612, -4.877], [6.378, 7.353, -4.864], [3.189, 7.349, -4.867], [4.783, 10.125, -2.917], [1.594, 10.125, -2.917], [6.377, 1.841, -2.917], [4.783, 4.602, -2.917], [3.188, 1.841, -2.917], [1.594, 4.602, -2.917], [6.377, 7.363, -2.917], [3.188, 7.363, -2.917], [0.0, 0.0, -2.277], [3.188, 11.045, -2.277], [1.594, 2.761, -2.277], [6.377, 5.522, -2.277], [4.783, 2.761, -2.277], [3.188, 5.522, -2.277], [1.594, 8.284, -2.277], [4.783, 8.284, -2.277], [0.0, 0.0, -0.32], [3.188, 11.045, -0.32], [1.594, 2.761, -0.32], [6.377, 5.522, -0.32], [4.783, 2.761, -0.32], [3.188, 5.522, -0.32], [1.594, 8.284, -0.32], [4.783, 8.284, -0.32], [4.783, 10.125, 0.32], [1.594, 10.125, 0.32], [6.377, 1.841, 0.32], [4.783, 4.602, 0.32], [3.188, 1.841, 0.32], [1.594, 4.602, 0.32], [6.377, 7.363, 0.32], [3.188, 7.363, 0.32], [4.783, 10.125, 2.277], [1.594, 10.125, 2.277], [6.377, 1.841, 2.277], [4.783, 4.602, 2.277], [3.188, 1.841, 2.277], [1.594, 4.602, 2.277], [6.377, 7.363, 2.277], [3.188, 7.363, 2.277], [0.0, 0.0, 2.917], [3.188, 11.045, 2.917], [1.594, 2.761, 2.917], [6.377, 5.522, 2.917], [4.783, 2.761, 2.917], [3.188, 5.522, 2.917], [1.594, 8.284, 2.917], [4.783, 8.284, 2.917], [0.019, 0.005, 4.906], [3.17, 11.026, 4.911], [1.627, 2.822, 4.902], [6.396, 5.492, 4.919], [4.783, 2.693, 4.812], [3.216, 5.535, 4.882], [1.502, 8.316, 4.826], [4.771, 8.283, 4.892], [4.786, 10.13, 5.52], [1.585, 10.115, 5.553], [6.418, 1.865, 5.448], [4.785, 4.55, 5.549], [3.18, 1.829, 5.516], [1.651, 4.662, 5.622], [6.342, 7.326, 5.533], [3.143, 7.391, 5.477], [2.121, 7.961, 7.538], [0.041, 2.018, 7.403], [3.318, 11.194, 8.337], [3.232, 1.934, 7.504], [4.811, 3.144, 7.573], [4.851, 10.192, 7.466], [1.638, 2.824, 8.247], [5.156, 8.476, 8.288], [1.66, 10.027, 7.693], [1.777, 4.743, 7.749], [0.139, 7.322, 7.542], [6.342, 0.251, 8.154], [3.526, 7.434, 8.91], [4.976, 4.54, 8.906], [3.304, 5.507, 8.802], [0.23, 5.668, 8.625], [1.407, 9.6, 9.909], [0.911, 1.262, 10.508], [5.77, 9.009, 10.151], [4.327, 7.566, 10.93], [4.934, 3.919, 10.948], [3.062, 9.212, 11.162], [3.501, 5.494, 11.104], [4.571, 10.872, 11.0], [4.237, 2.005, 11.145], [0.806, 6.726, 11.068], [1.465, 3.925, 10.927], [3.002, 1.928, 12.8], [3.803, 11.071, 12.993], [2.865, 5.506, 13.092], [6.221, 9.095, 13.105], [2.731, 9.264, 13.194], [6.369, 1.985, 13.04], [6.248, 5.427, 13.246], [4.697, 7.35, 14.809], [4.748, 11.102, 14.85], [4.701, 3.666, 14.878], [1.308, 7.333, 14.876], [1.261, 11.158, 14.886], [1.378, 3.62, 14.846], [2.857, 5.511, 16.541], [2.872, 9.233, 16.568], [2.867, 1.853, 16.588], [6.257, 5.493, 16.533], [6.271, 9.205, 16.555], [6.261, 1.908, 16.628], [4.736, 7.342, 18.237], [4.738, 11.077, 18.279], [4.714, 3.709, 18.299], [1.329, 7.32, 18.268], [1.321, 11.086, 18.313], [1.331, 3.729, 18.299], [2.879, 5.521, 20.026], [2.884, 9.182, 19.953], [2.865, 1.907, 20.022], [6.222, 5.493, 20.019], [6.255, 9.172, 19.927], [6.236, 1.954, 20.038], [4.758, 7.333, 21.718], [4.76, 11.071, 21.626], [4.668, 3.733, 21.911], [1.293, 7.357, 21.627], [1.296, 11.036, 21.57], [1.256, 3.76, 21.74]]}, "structure_relaxed_in_r2scan": {"lattice_angstrom": [[6.377, 0.0, 0.0], [0.0, 11.045, 0.0], [-1.618, 5.193, 37.902]], "species": ["Zr", "Zr", "Zr", "Ag", "Ag", "Ag", "N", "Ag", "Ag", "Zr", "Zr", "Zr", "Zr", "N", "N", "N", "N", "N", "N", "N", "N", "Ga", "Ga", "Ga", "Ga", "Ga", "Ga", "Ga", "Ga", "N", "N", "N", "N", "N", "N", "N", "N", "Ga", "Ga", "Ga", "Ga", "Ga", "Ga", "Ga", "Ga", "N", "N", "N", "N", "N", "N", "N", "N", "Ga", "Ga", "Ga", "Ga", "Ga", "Ga", "Ga", "Ga", "N", "N", "N", "N", "N", "N", "N", "N", "Ga", "Ga", "Ga", "Ga", "Ga", "Ga", "Ga", "Ga", "N", "N", "N", "N", "N", "N", "N", "N", "Ga", "Ga", "Ga", "Ga", "Ga", "Ga", "Ga", "Ga", "N", "N", "N", "N", "N", "N", "N", "N", "Ga", "Ga", "Ga", "Ga", "Ga", "Ga", "Ga", "Ga", "N", "N", "N", "N", "N", "N", "N", "N", "Ga", "Ga", "Ga", "Ga", "Ga", "Ga", "Ga", "Ga", "Ga", "N", "Ga", "N", "Ga", "N", "Ga", "Ga", "N", "N", "N", "Ga", "N", "N", "Ga", "Ga", "Zr", "Ag", "N", "Zr", "Zr", "N", "N", "Zr", "N", "Ag", "Ag", "Zr", "N", "Zr", "Ag", "Zr", "Ag", "Ag", "Zr", "Zr", "Zr", "Ag", "Ag", "Ag", "Zr", "Zr", "Zr", "Ag", "Ag", "Ag", "Zr", "Zr", "Zr", "Ag", "Ag", "Ag", "Zr", "Zr", "Zr", "Ag", "Ag", "Ag", "Zr", "Zr", "Zr", "Ag", "Ag", "Ag"], "cartesian_positions_angstrom": [[4.473, 7.541, -14.579], [4.495, 4.049, -14.684], [4.436, 0.492, -14.538], [1.482, 3.998, -14.665], [1.481, 7.74, -14.347], [1.429, 0.332, -14.264], [4.868, 9.532, -13.823], [2.893, 2.345, -12.946], [3.075, 5.73, -12.876], [0.065, 5.646, -12.87], [6.143, 2.461, -12.574], [6.381, 9.587, -12.371], [3.215, 9.57, -12.3], [4.774, 8.41, -10.805], [1.604, 8.43, -10.794], [1.523, 2.696, -10.763], [6.357, 5.554, -10.761], [4.893, 2.692, -10.739], [6.39, 10.992, -10.651], [3.194, 10.978, -10.667], [3.154, 5.518, -10.644], [3.2, 1.832, -10.176], [4.757, 4.574, -10.155], [1.585, 4.551, -10.129], [3.178, 7.357, -10.137], [-0.0, 7.407, -10.139], [1.602, 10.17, -9.892], [4.792, 10.171, -9.905], [0.042, 1.763, -9.91], [3.195, 1.841, -8.156], [4.784, 4.593, -8.156], [6.378, 7.379, -8.167], [3.188, 7.384, -8.151], [1.577, 4.589, -8.14], [1.6, 10.134, -7.992], [4.787, 10.132, -8.005], [0.007, 1.818, -8.013], [3.183, 5.519, -7.533], [6.369, 5.517, -7.514], [4.769, 2.775, -7.475], [1.618, 2.772, -7.464], [1.598, 8.262, -7.458], [4.779, 8.262, -7.461], [3.194, 0.039, -7.415], [0.004, 11.04, -7.366], [0.001, -0.0, -5.45], [3.191, 11.057, -5.48], [1.602, 2.766, -5.51], [6.374, 5.527, -5.542], [4.78, 2.767, -5.516], [3.187, 5.524, -5.551], [1.594, 8.276, -5.509], [4.783, 8.277, -5.511], [4.779, 10.117, -4.855], [1.601, 10.118, -4.856], [6.378, 1.857, -4.864], [4.779, 4.611, -4.883], [3.192, 1.855, -4.856], [1.595, 4.612, -4.883], [6.376, 7.355, -4.869], [3.189, 7.351, -4.873], [4.783, 10.125, -2.917], [1.594, 10.125, -2.917], [6.377, 1.841, -2.917], [4.783, 4.602, -2.917], [3.188, 1.841, -2.917], [1.594, 4.602, -2.917], [6.377, 7.363, -2.917], [3.188, 7.363, -2.917], [0.0, 0.0, -2.277], [3.188, 11.045, -2.277], [1.594, 2.761, -2.277], [6.377, 5.522, -2.277], [4.783, 2.761, -2.277], [3.188, 5.522, -2.277], [1.594, 8.284, -2.277], [4.783, 8.284, -2.277], [0.0, 0.0, -0.32], [3.188, 11.045, -0.32], [1.594, 2.761, -0.32], [6.377, 5.522, -0.32], [4.783, 2.761, -0.32], [3.188, 5.522, -0.32], [1.594, 8.284, -0.32], [4.783, 8.284, -0.32], [4.783, 10.125, 0.32], [1.594, 10.125, 0.32], [6.377, 1.841, 0.32], [4.783, 4.602, 0.32], [3.188, 1.841, 0.32], [1.594, 4.602, 0.32], [6.377, 7.363, 0.32], [3.188, 7.363, 0.32], [4.783, 10.125, 2.277], [1.594, 10.125, 2.277], [6.377, 1.841, 2.277], [4.783, 4.602, 2.277], [3.188, 1.841, 2.277], [1.594, 4.602, 2.277], [6.377, 7.363, 2.277], [3.188, 7.363, 2.277], [0.0, 0.0, 2.917], [3.188, 11.045, 2.917], [1.594, 2.761, 2.917], [6.377, 5.522, 2.917], [4.783, 2.761, 2.917], [3.188, 5.522, 2.917], [1.594, 8.284, 2.917], [4.783, 8.284, 2.917], [0.029, 0.008, 4.9], [3.178, 11.034, 4.906], [1.631, 2.818, 4.888], [6.406, 5.501, 4.9], [4.788, 2.686, 4.792], [3.22, 5.533, 4.864], [1.516, 8.318, 4.82], [4.78, 8.293, 4.887], [4.795, 10.14, 5.529], [1.597, 10.116, 5.563], [6.417, 1.876, 5.459], [4.792, 4.548, 5.568], [3.19, 1.845, 5.521], [1.657, 4.659, 5.623], [6.353, 7.327, 5.528], [3.156, 7.378, 5.486], [2.128, 7.949, 7.541], [0.048, 2.021, 7.402], [3.313, 11.198, 8.308], [3.242, 1.945, 7.502], [4.823, 3.177, 7.579], [4.859, 10.208, 7.48], [1.645, 2.83, 8.278], [5.15, 8.481, 8.291], [1.702, 10.003, 7.68], [1.775, 4.743, 7.722], [0.142, 7.329, 7.538], [6.328, 0.276, 8.192], [3.489, 7.454, 8.936], [4.975, 4.551, 8.947], [3.284, 5.503, 8.838], [0.216, 5.64, 8.569], [1.412, 9.6, 9.86], [1.009, 1.254, 10.474], [5.794, 8.973, 10.162], [4.323, 7.574, 10.92], [4.905, 3.93, 10.972], [3.059, 9.22, 11.132], [3.414, 5.482, 11.048], [4.578, 10.865, 11.024], [4.292, 1.986, 11.191], [0.805, 6.723, 10.984], [1.415, 3.925, 10.916], [2.982, 1.944, 12.788], [3.753, 11.089, 12.997], [2.828, 5.513, 13.034], [6.203, 9.099, 13.051], [2.7, 9.271, 13.149], [6.347, 1.934, 13.003], [6.185, 5.476, 13.168], [4.657, 7.386, 14.742], [4.732, 11.029, 14.814], [4.691, 3.724, 14.82], [1.299, 7.328, 14.804], [1.244, 11.151, 14.865], [1.362, 3.64, 14.763], [2.838, 5.532, 16.518], [2.832, 9.203, 16.558], [2.846, 1.868, 16.534], [6.205, 5.532, 16.491], [6.226, 9.183, 16.581], [6.203, 1.899, 16.547], [4.702, 7.347, 18.245], [4.706, 11.096, 18.255], [4.697, 3.707, 18.239], [1.329, 7.308, 18.285], [1.329, 11.108, 18.268], [1.33, 3.718, 18.234], [2.859, 5.486, 19.993], [2.864, 9.205, 19.941], [2.851, 1.918, 19.973], [6.179, 5.452, 20.007], [6.205, 9.207, 19.914], [6.194, 1.963, 19.989], [4.726, 7.346, 21.668], [4.726, 11.09, 21.594], [4.65, 3.699, 21.878], [1.297, 7.348, 21.558], [1.295, 11.082, 21.533], [1.252, 3.715, 21.727]]}}], "notes_on_the_results": {"notes": ["in cell 1 one or more of the contact's atoms have at least four N neighbours, as in their nitride, which the mixed layer's thickness can miss; the barrier is that of this reacted interface", "in cell 1 the two interfaces together hold much more N than the semiconductor's formula gives, as the search could add and remove atoms; a real contact with less N to draw on could have another barrier", "in its cell the two crystals have mixed, so the interface isn't abrupt: the barrier there is that of the mixed layer found, and not of the contact's own crystal and face, and the interface energy includes the heat of that reaction, as far as this thin cell and short search let it go", "the search could add or remove atoms at the chemical potentials given, as if from a reservoir, and the interface energy includes what that gained; had the two crystals been their only source, with pure elements left over, the same cells would give 0.77 J/m², or less if those elements reacted in turn"]}, "run_times": ["structure search with the learned potential PET-MAD (189 atoms): 982 s on 16 vCPUs (AMD EPYC).", "r²SCAN relaxation in our DFT code (189 atoms): 394 s on 16 vCPUs (AMD EPYC).", "r²SCAN single point in our DFT code (189 atoms): 1,379 s on 16 vCPUs (Intel Xeon)."]}